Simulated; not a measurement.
{"formula": "SrY2GeN4", "space_group": "Cmcm", "property": "phonon spectrum", "method": {"name": "harmonic phonons by finite displacements in r²SCAN", "program": "Our DFT code for the forces and phonopy 4.13 for the interpolation, with our own scripts for the force constants and sums", "known_error": "In our tests of r²SCAN, 11 of 136 crystals with a measured structure had an imaginary mode, and in 7 crystals whose lowest mode was at 20i to 73i cm⁻¹, VASP's lay within 9 cm⁻¹ of it."}, "notes": ["The force constants are from frozen waves at 6 distinct wavevectors, on a superlattice that is at least 6 Å across.", "The LO–TO splitting is from Born charges and ε∞ found by perturbation theory in our DFT code with r²SCAN.", "The optical frequencies at Γ are without the shift of the longitudinal modes.", "The zone's boundary is listed only where a wave doubles the cell.", "The dispersion's lines are in the reciprocal axes of the conventional cell, and run from Γ up to the wave that doubles the primitive cell. A point with * is interpolated, which is least sure for the lowest branches, and can make a real mode imaginary. At ζ = 0 the longitudinal modes have their shift for that direction. On a superlattice under 10 Å across, a low mode with * can be off by half or more, as one was in our test of HfVGe. A mode with * that lies below the lowest calculated one may be the interpolation's own error.", "A negative frequency is an imaginary one.", "Wavevectors q are in the reciprocal axes of the conventional cell. After ≡ comes the shortest equivalent one.", "The remaining notes are on the crystal's structure and ground state.", "The gap in r²SCAN is typically 20 to 30% too narrow, by our tests."], "caution": "Some of these results are doubtful; see the notes after them.", "structure": {"cell": {"a": 3.396, "b": 11.894, "c": 11.767}, "sites": [["Sr", "4c", 0, 0.095, 0.25], ["Y", "8f", 0, 0.3698, 0.0391], ["Ge", "4c", 0, 0.8237, 0.25], ["N", "4a", 0, 0, 0], ["N", "4c", 0, 0.4149, 0.25], ["N", "8f", 0, 0.2606, 0.621]], "relaxed_in": "r²SCAN", "starting_structure": "a calculated one from the Alexandria database"}, "values": {"has_imaginary_modes": true, "most_imaginary_frequency_cm-1": -12, "most_imaginary_at": "q = (1/2, 1/2, 0)", "highest_frequency_cm-1": 832, "optical_frequencies_at_gamma_cm-1": [42, 87, 92, 95, 100, 102, 102, 115, 126, 153, 157, 167, 168, 171, 179, 201, 213, 223, 234, 266, 277, 280, 288, 293, 300, 301, 301, 309, 317, 400, 403, 408, 409, 413, 417, 430, 474, 481, 486, 535, 540, 730, 795, 803, 810], "highest_longitudinal_frequency_at_gamma_cm-1": 832, "frequencies_at_zone_boundary_cm-1": {"q = (1/2, 1/2, 0)": [-12, 74, 109, 116, 137, 140, 147, 151, 157, 164, 167, 171, 197, 200, 210, 210, 223, 229, 231, 232, 245, 256, 265, 275, 277, 285, 327, 334, 356, 360, 361, 379, 381, 384, 418, 421, 432, 452, 476, 476, 490, 505, 547, 560, 736, 740, 764, 766], "q = (0, 0, 1/2)": [44, 44, 55, 55, 90, 90, 100, 100, 102, 102, 118, 118, 142, 142, 170, 170, 177, 177, 206, 206, 244, 244, 253, 253, 283, 283, 295, 295, 305, 305, 356, 356, 401, 401, 411, 411, 419, 419, 469, 469, 483, 483, 543, 543, 799, 799, 812, 812], "q = (1/2, 1/2, 1/2)": [51, 51, 112, 112, 134, 134, 152, 152, 162, 162, 169, 169, 204, 204, 210, 210, 222, 222, 235, 235, 256, 256, 263, 263, 277, 277, 338, 338, 352, 352, 371, 371, 382, 382, 423, 423, 437, 437, 477, 477, 498, 498, 554, 554, 738, 738, 765, 765], "q = (1, 0, 0) ≡ (0, 1, 0)": [57, 70, 83, 86, 102, 103, 110, 114, 119, 131, 133, 135, 142, 169, 171, 172, 176, 178, 214, 217, 223, 247, 248, 267, 271, 277, 290, 294, 300, 300, 308, 330, 383, 400, 403, 407, 407, 410, 422, 451, 524, 547, 557, 605, 738, 782, 794, 820], "q = (1, 0, 1/2) ≡ (0, 1, 1/2)": [70, 70, 87, 87, 99, 99, 105, 105, 133, 133, 137, 137, 155, 155, 170, 170, 181, 181, 203, 203, 228, 228, 260, 260, 285, 285, 291, 291, 304, 304, 313, 313, 393, 393, 402, 402, 408, 408, 437, 437, 534, 534, 580, 580, 768, 768, 805, 805]}, "dispersion_cm-1": {"(ζ, 0, 0)": {"ζ = 0": [0, 0, 0, 42, 87, 92, 95, 100, 102, 103, 115, 126, 153, 157, 168, 170, 171, 179, 201, 213, 223, 234, 266, 277, 280, 293, 300, 301, 301, 309, 317, 375, 400, 407, 408, 413, 417, 430, 474, 481, 486, 535, 540, 604, 730, 795, 803, 810], "ζ = 1/2*": [-13, 74, 109, 116, 136, 138, 145, 151, 158, 165, 167, 171, 203, 204, 209, 212, 222, 228, 233, 234, 236, 257, 258, 280, 282, 285, 326, 333, 354, 362, 364, 375, 382, 385, 420, 424, 425, 453, 474, 487, 488, 493, 547, 564, 733, 743, 760, 770], "ζ = 1": [57, 70, 83, 86, 102, 103, 110, 114, 119, 131, 133, 135, 142, 169, 171, 172, 176, 178, 214, 217, 223, 247, 248, 267, 271, 277, 290, 294, 300, 300, 308, 330, 383, 400, 403, 407, 407, 410, 422, 451, 524, 547, 557, 605, 738, 782, 794, 820]}, "(0, ζ, 0)": {"ζ = 0": [0, 0, 0, 42, 87, 92, 95, 100, 103, 103, 115, 126, 153, 157, 167, 168, 171, 179, 213, 223, 234, 245, 266, 277, 280, 288, 300, 301, 301, 308, 309, 317, 400, 403, 409, 413, 417, 430, 468, 474, 486, 521, 535, 608, 730, 795, 803, 832], "ζ = 1/2*": [44, 50, 60, 88, 94, 97, 101, 105, 112, 117, 119, 130, 146, 147, 165, 168, 171, 182, 219, 228, 233, 261, 266, 267, 268, 283, 292, 293, 298, 299, 310, 326, 399, 400, 403, 408, 412, 412, 442, 459, 511, 538, 549, 607, 734, 792, 794, 825], "ζ = 1": [57, 70, 83, 86, 102, 103, 110, 114, 119, 131, 133, 135, 142, 169, 171, 172, 176, 178, 214, 217, 223, 247, 248, 267, 271, 277, 290, 294, 300, 300, 308, 330, 383, 400, 403, 407, 407, 410, 422, 451, 524, 547, 557, 605, 738, 782, 794, 820]}, "(0, 0, ζ)": {"ζ = 0": [0, 0, 0, 65, 87, 92, 100, 103, 103, 111, 115, 126, 153, 157, 167, 168, 171, 179, 201, 213, 223, 234, 266, 277, 280, 288, 293, 301, 301, 309, 317, 379, 400, 403, 408, 409, 413, 430, 462, 474, 481, 486, 540, 546, 795, 803, 810, 812], "ζ = 1/4*": [23, 29, 50, 59, 77, 94, 98, 102, 102, 113, 113, 133, 140, 150, 168, 171, 171, 182, 201, 211, 231, 238, 258, 274, 281, 285, 286, 301, 303, 308, 334, 372, 400, 403, 409, 412, 413, 427, 464, 472, 482, 485, 541, 545, 796, 802, 811, 812], "ζ = 1/2": [44, 44, 55, 55, 90, 90, 100, 100, 102, 102, 118, 118, 142, 142, 170, 170, 177, 177, 206, 206, 244, 244, 253, 253, 283, 283, 295, 295, 305, 305, 356, 356, 401, 401, 411, 411, 419, 419, 469, 469, 483, 483, 543, 543, 799, 799, 812, 812]}}, "density_of_states": {"bin_width_cm-1": 50, "percent_of_modes": [1, 5, 14, 11, 14, 10, 7, 8, 9, 7, 4, 2, 0, 0, 2, 5, 1], "percent_imaginary": 0.1}, "mean_frequency_cm-1": null, "zero_point_energy_meV_per_atom": null, "vibrational_entropy_J_per_K_mol_atoms": null, "isochoric_heat_capacity_J_per_K_mol_atoms": null}, "ground_state": {"method": "r²SCAN", "program": "our DFT code", "energy_above_hull_meV_per_atom": 68, "magnetic_order": "none"}, "notes_on_the_results": {"notes": ["There are imaginary modes at 1 of the 6 wavevectors that were calculated. The lowest calculated mode is 12i cm⁻¹ at q = (1/2, 1/2, 0). It has 88% of its kinetic energy on Sr and 12% on N, and moves the atoms mostly along c. Sr moves furthest. So the crystal would probably distort at 0 K, unless zero-point motion prevents it. Heat can make such a structure stable, which harmonic phonons can't show.", "The sums over the modes don't count as values, since they need every mode to be real. With every imaginary mode taken as a real one of the same size, the sums over the zone give a mean frequency of 316 cm⁻¹, a zero-point energy of 58.8 meV per atom, and at 298 K an entropy of 22.2 and a heat capacity of 20.1 J/(K·mol of atoms). The lowest gap in the spectrum runs from 608 to 728 cm⁻¹."]}, "run_times": {"this_property": ["Our DFT code, r²SCAN single point (16 atoms, 96 k-points): 20 s on 4 vCPUs (AMD EPYC).", "Our DFT code, r²SCAN single point, 70 runs: from 7 s (16 atoms, 96 k-points) to 27 s (32 atoms, 48 k-points) on 16 vCPUs, summing to 22 min.", "Our DFT code, r²SCAN DFPT permittivity and Born charges with their ground state (16 atoms, 96 k-points, further k-points of its own for the field's response): 57 s on 16 vCPUs (AMD EPYC).", "phonopy, phonon spectrum and thermal properties from given force constants (16 atoms): 4 s on 4 vCPUs (AMD EPYC).", "phonopy, phonon density of states from given force constants (16 atoms): 2 s on 4 vCPUs (AMD EPYC).", "phonopy, phonon dispersion from given force constants (16 atoms): 1 s on 4 vCPUs (AMD EPYC).", "Together these used 6.1 vCPU-hours."]}}